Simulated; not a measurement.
{"formula": "CaIn2O4", "space_group": "Cmcm", "property": "Seebeck coefficient against doping and temperature", "of": {"carriers": "electrons"}, "method": {"name": "Boltzmann equation at a constant relaxation time, on r²SCAN's bands with spin–orbit coupling", "program": "The DFT code and BoltzTraP2 26.3.1", "known_error": "In our only tests with gaps over 1 eV in r²SCAN, on three oxides and TiCoSb, whose gaps reach 2.2 eV, it fell short of all 14 measured coefficients, typically by a third. Our checks add no k-points between the lines that a note describes, so a value can occasionally be off by several times what they show, above all where many bands cross near an edge, as in a supercell."}, "notes": ["Each mass is that of one parabolic band with as many electrons and the same conductivity or Seebeck coefficient.", "The values without an axis are for grains of all orientations side by side.", "While one sign of carrier conducts, the coefficient depends on how the relaxation time changes with energy, and not on its length. The second set of values has scattering in proportion to the density of states, which in doped crystals missed measurements by more, nearly always falling short, and sometimes had the wrong sign.", "The highest power factor is sought among the dopings of 10¹⁷ to 10²¹ per cm³ that give the coefficient the carriers' own sign, and leave the Fermi level within 0.5 eV of the gap.", "Doping only moves the Fermi level in the static crystal's bands, which is crude at 10²¹ per cm³. Phonon drag and polarons are left out, and whether the crystal can be so doped or so heated isn't calculated.", "The remaining notes are on the crystal's structure and ground state.", "The gap of an oxide of Zn, Cd, In or tetravalent Sn in r²SCAN is often half the real one."], "caution": "The crystal's structure or ground state is in some doubt; see the notes after the results.", "values": {"net_doping_per_cm3": [1e+18, 1e+19, 1e+20, 1e+21], "seebeck_coefficient_microvolt_per_K": {"300 K": [-325, -144, -39, null], "600 K": [-415, -223, -76, null], "900 K": [-469, -274, -109, null]}, "seebeck_coefficient_with_scattering_by_density_of_states_microvolt_per_K": {"300 K": [-280, null, -21, null], "600 K": [-366, -178, -44, null], "900 K": [-417, -224, -68, null]}, "seebeck_coefficient_by_axis_microvolt_per_K": {"a": {"300 K": [-325, -145, -39, null], "600 K": [-415, -224, -77, null], "900 K": [-470, -276, -110, null]}, "b": {"300 K": [-325, -144, -39, null], "600 K": [-414, -223, -76, null], "900 K": [-468, -274, -108, null]}, "c": {"300 K": [-324, null, -38, null], "600 K": [-414, -223, -75, null], "900 K": [-468, -274, -108, null]}}, "conductivity_over_relaxation_time_1e18_per_ohm_m_s": {"300 K": [0.1, 1.0, 9.1, null], "600 K": [0.099, 0.98, 8.9, null], "900 K": [0.095, 0.95, 8.8, null]}, "conductivity_over_relaxation_time_by_axis_1e18_per_ohm_m_s": {"a": {"300 K": [0.1, 1.0, 9.1, null], "600 K": [0.098, 0.97, 9.0, null], "900 K": [0.095, 0.94, 8.8, null]}, "b": {"300 K": [0.097, 0.96, 8.5, null], "600 K": [0.093, 0.92, 8.4, null], "900 K": [0.09, 0.89, 8.2, null]}, "c": {"300 K": [0.11, null, 9.6, null], "600 K": [0.11, 1.0, 9.4, null], "900 K": [0.1, 1.0, 9.2, null]}}, "fermi_level_above_the_conduction_band_bottom_eV": {"300 K": [-0.03, 0.05, 0.27, null], "600 K": [-0.12, 0.02, 0.26, null], "900 K": [-0.23, -0.04, 0.25, null]}, "conductivity_mass_in_electron_masses": {"300 K": [0.27, 0.28, 0.31, null], "600 K": [0.28, 0.29, 0.32, null], "900 K": [0.3, 0.3, 0.32, null]}, "seebeck_mass_in_electron_masses": {"300 K": [0.27, 0.27, 0.28, null], "600 K": [0.27, 0.27, 0.28, null], "900 K": [0.28, 0.28, 0.29, null]}, "highest_power_factor_over_relaxation_time_1e10_W_per_m_K2_s": {"300 K": 2.1, "600 K": 5.9, "900 K": 11}, "doping_at_that_power_factor_per_cm3": {"300 K": 1e+19, "600 K": 3e+19, "900 K": 7e+19}, "seebeck_coefficient_at_that_power_factor_microvolt_per_K": {"300 K": -129, "600 K": -134, "900 K": -134}, "gap_of_these_bands_eV": 2.36}, "structure": {"cell": {"a": 3.201, "b": 10.573, "c": 10.459}, "sites": [["Ca", "4c", 0, 0.1118, 0.25], ["In", "8f", 0, 0.3659, 0.0725], ["O", "4a", 0, 0, 0], ["O", "4c", 0, 0.4568, 0.25], ["O", "8f", 0, 0.2727, 0.6125]], "relaxed_in": "r²SCAN", "starting_structure": "a guess, made by putting other elements into another crystal's structure, and relaxing or resizing it with learned potentials"}, "ground_state": {"method": "r²SCAN", "program": "dft", "energy_above_hull_meV_per_atom": 14, "magnetic_order": "none"}, "notes_on_the_results": {"notes": ["The bands have a gap of 2.36 eV, against a gap of 2.36 eV without spin–orbit coupling.", "Within 0.3 eV of their bottom, the conduction bands have minima at Γ (one valley).", "The sums count the calculated bands' states within 1.2 eV of the band edges, with BoltzTraP2's limit on the Fermi function's argument (fd._FD_XMAX) set to 60. For the second set, our script finds the mean squared velocity at each energy in bins of 0.005 meV, on up to eight randomly shifted k-meshes.", "BoltzTraP2 interpolated the bands from 722 k-points that symmetry leaves distinct, and misses further points near the edges by about 1 meV. The crystal's lattice planes lie up to 10.5 Å apart, so each k-point near a band edge was put on a line of 12 across the zone, at right angles to those planes. As a check, the sums were repeated with lines of half as many, and with a Fourier series that is smoother from one line to the next, each time with other random shifts. That changes the given tables of Seebeck coefficients and conductivities by 5% or less, with a coefficient's size taken as at least 86 μV/K and at most 500. Any that it changes by over 5%, or doesn't give, is null, as is an axis's coefficient wherever its conductivity is. So is any mass or power factor that rests on one, or itself changes by over 10%, or whose best doping isn't settled.", "A Seebeck coefficient is also null where the Fermi level would lie over 0.5 eV beyond the gap, which wasn't calculated.", "The remaining notes are on the crystal's structure and ground state.", "The crystal lies 14 meV per atom above another structure of this formula, one built by analogy with a form of SrIn₂O₄, in space group Pnma."]}, "run_times": {"this_property": ["r²SCAN+SOC single point with band energies, 3 runs (14 atoms, 80 k-points): from 16 s (bands at 31 k-points) to 51 s (bands at 243 k-points) on 16 vCPUs (AMD EPYC), summing to 89 s.", "r²SCAN+SOC single point with band energies, 2 runs (14 atoms, 80 k-points, bands at 220 k-points): 51 to 70 s each on 16 vCPUs (Intel Xeon).", "BoltzTraP2, band interpolation and Boltzmann transport, 3 runs (14 atoms, 14 bands): from 20 s (416 irreducible k-points) to 23 s (722 irreducible k-points) on 4 vCPUs (AMD EPYC), summing to 65 s.", "BoltzTraP2, band interpolation and search for valleys (14 atoms, 14 bands, 288 irreducible k-points): 3 s on 4 vCPUs (AMD EPYC).", "Together these used 61 vCPU-minutes."]}}